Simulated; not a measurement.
{"material": "PdIn on Si(001)", "family": "metallic compounds on silicon and germanium", "design": {"semiconductor": "Si", "face": "(001)", "contact": "PdIn"}, "name": "PdIn on Si(001)", "semiconductor": "Si", "semiconductor_face": "(001)", "contact": "PdIn", "contact_structure": "CsCl type", "contact_space_group": "Pm-3m", "spin": "none, so any magnetic order is left out", "terminating_element": null, "segregated_element": null, "method": "Periodic cells of alternating semiconductor and contact, each with two interfaces and its own orientation of the contact, which takes the strain. The learned potential PET-MAD chose each cell's endings and arrangement. Our DFT code then relaxed all but the semiconductor's middle in r²SCAN (PAW, 480 eV). A barrier joins r²SCAN's Fermi level to the bulk's HSE06 band edges through the electrostatic potential in that middle, with spin–orbit coupling in the valence edge. It and the interface energy are means of the cell's two interfaces. The interface energy is against the bulk semiconductor and the strained contact, whose strain energy is the learned potential's, at the chemical potentials given, which are in the middle of any range that is left free, and against the pure element for any added atoms. That with no reservoir has each cell at the potentials that favour it least, of those that the two crystals allow. A relaxation has settled once its forces are under 0.12 eV/Å and the next step promises under 0.03 eV, or once they are under 0.35 eV/Å and two steps have gained under 0.03 eV.", "check_against_measurements": {"summary": "This method failed its comparison with measurements on such contacts. Against published barriers of 12 compound contacts on Si and Ge, half of them sputtered nitrides and most with one reading, it was 0.30 eV off (root mean square). The difference between two contacts was 0.36 eV off, which is worse than the 0.26 eV of predicting none, and had the right sign in only 7 of 18 pairs that differ by 0.2 eV or more. Three of the nitrides, including the worst miss, had an amorphous layer at the interface, which the calculation lacks, but it fails without them too. SiGe and interface energies are unchecked. So these values are this method's, and aren't known to be a real contact's.", "properties": {}}, "notes": ["every interface is clean and at 0 K; the search lets the outer 3 to 4 Å of each crystal mix, which for a reactive metal can take up most or all of the contact, as that may be only 11 Å thick", "the search is short and can miss the lowest arrangement, and the barriers have no image lowering or band bending", "the k-mesh is shifted to leave out the zone's centre, so states at a band's very edge aren't sampled; a negative barrier means that the Fermi level lies in the band, and its size is rough", "VASP supplied the band edges' small steps from the k-mesh to the true extrema, and the spin–orbit shift"], "electron_barrier_eV": 0.66, "hole_barrier_eV": 0.46, "hse06_band_gap_eV": 1.12, "interface_energy_J_per_m2": 0.6, "interface_energy_with_no_reservoir_J_per_m2": 1.05, "values_are": "means over the cells", "cells_without_a_result": 0, "barrier_standard_error_eV": 0.07, "barrier_standard_error_is": "from the 0.14 eV by which such a contact's cells usually scatter", "chemical_potentials_against_the_elements_eV": {"Si": 0.0, "Pd": -0.57, "In": -0.57}, "cells": [{"contact_face": "(111)", "contact_strains_percent": [-0.1, -3.9], "area_angstrom2": 88.8, "formula": "In29Pd36Si105", "electron_barrier_eV": 0.7, "hole_barrier_eV": 0.42, "interface_energy_J_per_m2": 0.49, "k_mesh": [4, 2, 1], "largest_force_eV_per_angstrom": 0.061, "relaxation_settled": true, "thickest_mixed_layer_angstrom": 0.2, "contact_atoms": 65, "contact_atoms_over_3.6_angstrom_from_the_semiconductors": 35, "structure_from_the_learned_potential": {"lattice_angstrom": [[-7.693, 0.0, 0.0], [-3.846, -11.539, 0.0], [2.782, 5.524, 36.362]], "species": ["In", "In", "In", "In", "In", "Pd", "Pd", "Pd", "Pd", "Pd", "In", "In", "In", "Pd", "In", "Pd", "Pd", "Pd", "Pd", "Si", "Pd", "Si", "Si", "Si", "Si", "Si", "Si", "Si", "Si", "Si", "Si", "Si", "Si", "Si", "Si", "Si", "Si", "Si", "Si", "Si", "Si", "Si", "Si", "Si", "Si", "Si", "Si", "Si", "Si", "Si", "Si", "Si", "Si", "Si", "Si", "Si", "Si", "Si", "Si", "Si", "Si", "Si", "Si", "Si", "Si", "Si", "Si", "Si", "Si", "Si", "Si", "Si", "Si", "Si", "Si", "Si", "Si", "Si", "Si", "Si", "Si", "Si", "Si", "Si", "Si", "Si", "Si", "Si", "Si", "Si", "Si", "Si", "Si", "Si", "Si", "Si", "Si", "Si", "Si", "Si", "Si", "Si", "Si", "Si", "Si", "Si", "Si", "Si", "Si", "Si", "Si", "Si", "Si", "Si", "Si", "Si", "Si", "Si", "Si", "Si", "Si", "Si", "Si", "Pd", "Si", "Si", "Pd", "Pd", "Pd", "Pd", "Pd", "In", "In", "In", "In", "In", "Pd", "Pd", "Pd", "Pd", "In", "In", "In", "In", "In", "Pd", "Pd", "Pd", "Pd", "Pd", "In", "In", "In", "In", "In", "Pd", "Pd", "Pd", "Pd", "Pd", "In", "In", "In", "In", "In", "Pd", "Pd", "Pd", "Pd", "Pd"], "cartesian_positions_angstrom": [[-7.047, -9.161, -15.346], [-3.125, -6.876, -15.205], [-3.441, -2.284, -15.271], [-6.877, -4.461, -15.106], [-6.901, -0.163, -15.192], [-8.526, -2.308, -14.456], [-4.426, -9.239, -14.393], [-8.126, -11.417, -14.054], [-4.276, -4.621, -13.918], [-8.204, -6.851, -13.882], [-9.554, -9.248, -13.472], [-5.539, -11.501, -13.281], [-5.618, -6.804, -13.194], [-5.804, -2.22, -13.529], [-1.758, -4.609, -13.01], [-6.762, -9.154, -12.527], [-2.986, -2.215, -12.504], [-6.832, -4.462, -12.17], [-3.0, -7.062, -12.202], [-7.819, -2.276, -12.157], [-10.663, -11.417, -12.129], [-4.334, -9.063, -11.926], [-4.395, -0.063, -11.659], [-4.547, -3.874, -11.584], [-8.338, -7.547, -11.475], [-3.795, -5.753, -10.323], [-7.697, -9.682, -10.299], [-7.616, -5.68, -10.268], [-3.875, -1.913, -10.24], [-7.706, -1.254, -10.056], [-3.831, -10.301, -10.01], [-1.885, -5.646, -8.923], [-5.706, -5.86, -8.908], [-5.821, -9.713, -8.831], [-9.588, -9.63, -8.849], [-5.779, -1.892, -8.848], [-1.97, -1.842, -8.831], [-9.61, -7.632, -7.56], [-5.767, -3.885, -7.547], [-5.747, -7.741, -7.51], [-1.907, -3.795, -7.496], [-5.727, 0.008, -7.439], [-1.993, -0.004, -7.393], [-7.691, -7.696, -6.155], [-7.675, -3.846, -6.138], [-3.825, -7.694, -6.145], [-3.85, -3.838, -6.146], [-3.869, -0.002, -6.047], [-0.003, 0.001, -6.118], [-7.693, -5.77, -4.76], [-7.693, -1.923, -4.76], [-3.846, -5.77, -4.76], [-3.846, -1.923, -4.76], [-7.693, -9.616, -4.76], [-3.846, -9.616, -4.76], [-5.77, -9.616, -3.4], [-5.77, -5.77, -3.4], [-9.616, -9.616, -3.4], [-1.923, -5.77, -3.4], [-1.923, -1.923, -3.4], [-5.77, -1.923, -3.4], [-5.77, -7.693, -2.04], [-5.77, -3.846, -2.04], [-9.616, -7.693, -2.04], [-1.923, -3.846, -2.04], [-1.923, 0.0, -2.04], [-5.77, 0.0, -2.04], [0.0, 0.0, -0.68], [-3.846, -7.693, -0.68], [-3.846, 0.0, -0.68], [-7.693, -7.693, -0.68], [-7.693, -3.846, -0.68], [-3.846, -3.846, -0.68], [-3.846, -9.616, 0.68], [-3.846, -5.77, 0.68], [-7.693, -9.616, 0.68], [-7.693, -5.77, 0.68], [-7.693, -1.923, 0.68], [-3.846, -1.923, 0.68], [-5.77, -1.923, 2.04], [-9.616, -9.616, 2.04], [-1.923, -1.923, 2.04], [-5.77, -9.616, 2.04], [-5.77, -5.77, 2.04], [-1.923, -5.77, 2.04], [-5.77, 0.0, 3.4], [-9.616, -7.693, 3.4], [-1.923, 0.0, 3.4], [-5.77, -7.693, 3.4], [-5.77, -3.846, 3.4], [-1.923, -3.846, 3.4], [-3.846, -3.846, 4.76], [-3.846, 0.0, 4.76], [-7.693, -3.846, 4.76], [0.0, 0.0, 4.76], [-3.846, -7.693, 4.76], [-7.693, -7.693, 4.76], [-3.838, -1.933, 6.136], [-7.703, -9.619, 6.157], [-7.718, -1.928, 6.119], [-3.857, -9.607, 6.148], [-3.815, -5.77, 6.052], [-7.699, -5.764, 6.145], [-5.685, -5.748, 7.404], [-5.793, -1.993, 7.454], [-1.985, -5.776, 7.489], [-9.635, -9.659, 7.538], [-1.921, -1.902, 7.535], [-5.778, -9.585, 7.542], [-5.864, -0.123, 8.836], [-5.722, -7.585, 8.832], [-5.684, -3.901, 8.841], [-1.963, -3.854, 8.891], [-9.654, -7.705, 8.886], [-5.809, -11.506, 8.934], [-7.694, -4.556, 9.996], [-7.708, -7.028, 10.045], [-7.818, -11.555, 10.193], [-7.731, -0.255, 10.293], [-3.834, -3.518, 10.336], [-3.866, -7.621, 10.325], [-3.249, -5.662, 11.564], [-10.805, -9.986, 11.541], [-3.247, -1.553, 11.744], [-7.06, -8.387, 11.839], [-7.029, -3.48, 11.93], [-8.505, -5.79, 12.158], [-8.41, -10.343, 12.173], [-8.015, -1.417, 12.391], [-4.702, -8.422, 12.461], [-4.728, -3.848, 12.58], [-5.897, -10.986, 13.236], [-5.43, -1.258, 13.33], [-2.019, -3.389, 13.355], [-5.912, -6.104, 13.39], [-9.574, -8.141, 13.394], [-10.913, -10.562, 13.923], [-3.18, -5.876, 13.999], [-6.998, -8.572, 14.272], [-7.137, -3.767, 14.304], [-0.466, -1.326, 15.301], [-8.344, -6.0, 15.316], [-4.428, -8.292, 15.248], [-8.351, -10.683, 15.351], [-4.459, -3.617, 15.338], [-5.718, -5.97, 16.289], [-1.842, -3.655, 16.227], [-5.623, -1.352, 16.495], [-5.668, -10.614, 16.158], [-9.595, -8.283, 16.264], [-6.965, -3.684, 17.242], [-3.005, -1.336, 17.231], [-10.78, -10.592, 17.276], [-7.008, -8.339, 17.115], [-3.11, -5.952, 17.222], [-4.429, -8.279, 18.034], [-8.199, -6.008, 18.248], [-4.367, -3.634, 18.157], [-0.416, -1.356, 18.251], [-8.172, -10.658, 18.354], [-5.548, -5.995, 19.166], [-1.776, -3.671, 19.127], [-5.56, -1.364, 19.343], [-5.514, -10.6, 19.182], [-9.568, -8.323, 19.116], [-10.621, -10.607, 20.349], [-6.92, -8.326, 19.807], [-2.934, -5.984, 20.194], [-6.917, -3.783, 20.077], [-2.932, -1.307, 20.172]]}, "structure_relaxed_in_r2scan": {"lattice_angstrom": [[-7.693, 0.0, 0.0], [-3.846, -11.539, 0.0], [2.739, 5.571, 36.387]], "species": ["In", "In", "In", "In", "In", "Pd", "Pd", "Pd", "Pd", "Pd", "In", "In", "In", "Pd", "In", "Pd", "Pd", "Pd", "Pd", "Si", "Pd", "Si", "Si", "Si", "Si", "Si", "Si", "Si", "Si", "Si", "Si", "Si", "Si", "Si", "Si", "Si", "Si", "Si", "Si", "Si", "Si", "Si", "Si", "Si", "Si", "Si", "Si", "Si", "Si", "Si", "Si", "Si", "Si", "Si", "Si", "Si", "Si", "Si", "Si", "Si", "Si", "Si", "Si", "Si", "Si", "Si", "Si", "Si", "Si", "Si", "Si", "Si", "Si", "Si", "Si", "Si", "Si", "Si", "Si", "Si", "Si", "Si", "Si", "Si", "Si", "Si", "Si", "Si", "Si", "Si", "Si", "Si", "Si", "Si", "Si", "Si", "Si", "Si", "Si", "Si", "Si", "Si", "Si", "Si", "Si", "Si", "Si", "Si", "Si", "Si", "Si", "Si", "Si", "Si", "Si", "Si", "Si", "Si", "Si", "Si", "Si", "Si", "Si", "Pd", "Si", "Si", "Pd", "Pd", "Pd", "Pd", "Pd", "In", "In", "In", "In", "In", "Pd", "Pd", "Pd", "Pd", "In", "In", "In", "In", "In", "Pd", "Pd", "Pd", "Pd", "Pd", "In", "In", "In", "In", "In", "Pd", "Pd", "Pd", "Pd", "Pd", "In", "In", "In", "In", "In", "Pd", "Pd", "Pd", "Pd", "Pd"], "cartesian_positions_angstrom": [[-7.016, -9.179, -15.34], [-3.142, -6.869, -15.181], [-3.418, -2.298, -15.293], [-6.897, -4.491, -15.126], [-6.911, -0.162, -15.201], [-8.542, -2.334, -14.482], [-4.412, -9.285, -14.391], [-8.143, -11.432, -14.107], [-4.301, -4.593, -13.94], [-8.229, -6.834, -13.924], [-9.537, -9.229, -13.496], [-5.558, -11.519, -13.306], [-5.636, -6.79, -13.162], [-5.827, -2.207, -13.548], [-1.776, -4.602, -13.002], [-6.795, -9.155, -12.522], [-3.046, -2.225, -12.507], [-6.86, -4.449, -12.182], [-3.014, -7.063, -12.21], [-7.819, -2.261, -12.158], [-10.679, -11.398, -12.153], [-4.345, -9.074, -11.936], [-4.395, -0.044, -11.678], [-4.549, -3.92, -11.56], [-8.339, -7.526, -11.477], [-3.777, -5.772, -10.293], [-7.715, -9.685, -10.286], [-7.603, -5.678, -10.254], [-3.863, -1.897, -10.244], [-7.712, -1.249, -10.05], [-3.85, -10.283, -10.002], [-1.867, -5.643, -8.902], [-5.694, -5.876, -8.888], [-5.835, -9.71, -8.816], [-9.607, -9.612, -8.846], [-5.782, -1.906, -8.859], [-1.968, -1.84, -8.821], [-9.606, -7.628, -7.552], [-5.76, -3.89, -7.548], [-5.751, -7.745, -7.492], [-1.908, -3.791, -7.484], [-5.724, 0.006, -7.455], [-1.993, -0.004, -7.385], [-7.695, -7.701, -6.148], [-7.669, -3.844, -6.137], [-3.822, -7.696, -6.14], [-3.851, -3.833, -6.144], [-3.874, -0.002, -6.048], [0.003, 0.001, -6.123], [-7.693, -5.77, -4.76], [-7.693, -1.923, -4.76], [-3.846, -5.77, -4.76], [-3.846, -1.923, -4.76], [-7.693, -9.616, -4.76], [-3.846, -9.616, -4.76], [-5.77, -9.616, -3.4], [-5.77, -5.77, -3.4], [-9.616, -9.616, -3.4], [-1.923, -5.77, -3.4], [-1.923, -1.923, -3.4], [-5.77, -1.923, -3.4], [-5.77, -7.693, -2.04], [-5.77, -3.846, -2.04], [-9.616, -7.693, -2.04], [-1.923, -3.846, -2.04], [-1.923, 0.0, -2.04], [-5.77, 0.0, -2.04], [0.0, 0.0, -0.68], [-3.846, -7.693, -0.68], [-3.846, 0.0, -0.68], [-7.693, -7.693, -0.68], [-7.693, -3.846, -0.68], [-3.846, -3.846, -0.68], [-3.846, -9.616, 0.68], [-3.846, -5.77, 0.68], [-7.693, -9.616, 0.68], [-7.693, -5.77, 0.68], [-7.693, -1.923, 0.68], [-3.846, -1.923, 0.68], [-5.77, -1.923, 2.04], [-9.616, -9.616, 2.04], [-1.923, -1.923, 2.04], [-5.77, -9.616, 2.04], [-5.77, -5.77, 2.04], [-1.923, -5.77, 2.04], [-5.77, 0.0, 3.4], [-9.616, -7.693, 3.4], [-1.923, 0.0, 3.4], [-5.77, -7.693, 3.4], [-5.77, -3.846, 3.4], [-1.923, -3.846, 3.4], [-3.846, -3.846, 4.76], [-3.846, 0.0, 4.76], [-7.693, -3.846, 4.76], [0.0, 0.0, 4.76], [-3.846, -7.693, 4.76], [-7.693, -7.693, 4.76], [-3.838, -1.938, 6.128], [-7.7, -9.618, 6.154], [-7.724, -1.928, 6.114], [-3.858, -9.606, 6.147], [-3.809, -5.772, 6.054], [-7.704, -5.764, 6.148], [-5.685, -5.742, 7.393], [-5.793, -1.993, 7.435], [-1.984, -5.787, 7.505], [-9.635, -9.654, 7.532], [-1.926, -1.899, 7.529], [-5.775, -9.579, 7.539], [-5.856, -0.125, 8.808], [-5.728, -7.573, 8.821], [-5.672, -3.894, 8.825], [-1.958, -3.849, 8.888], [-9.661, -7.725, 8.91], [-5.822, -11.5, 8.926], [-7.677, -4.524, 9.983], [-7.705, -7.042, 10.054], [-7.831, -11.562, 10.186], [-7.721, -0.26, 10.243], [-3.829, -3.48, 10.314], [-3.888, -7.573, 10.324], [-3.26, -5.632, 11.541], [-10.799, -10.109, 11.63], [-3.244, -1.567, 11.736], [-7.052, -8.424, 11.824], [-7.063, -3.486, 11.949], [-8.52, -5.759, 12.125], [-8.398, -10.383, 12.201], [-7.959, -1.37, 12.391], [-4.673, -8.492, 12.427], [-4.722, -3.876, 12.579], [-5.897, -11.043, 13.289], [-5.399, -1.281, 13.351], [-2.002, -3.354, 13.38], [-5.897, -6.128, 13.375], [-9.571, -8.147, 13.361], [-10.893, -10.565, 14.036], [-3.126, -5.857, 14.019], [-6.968, -8.586, 14.256], [-7.088, -3.719, 14.338], [-0.464, -1.329, 15.329], [-8.312, -6.012, 15.262], [-4.419, -8.255, 15.243], [-8.329, -10.684, 15.347], [-4.434, -3.638, 15.339], [-5.744, -5.962, 16.326], [-1.834, -3.694, 16.239], [-5.601, -1.374, 16.501], [-5.644, -10.62, 16.176], [-9.594, -8.28, 16.246], [-6.964, -3.649, 17.24], [-2.993, -1.337, 17.219], [-10.766, -10.585, 17.246], [-7.009, -8.342, 17.097], [-3.115, -5.965, 17.188], [-4.433, -8.283, 18.078], [-8.213, -5.969, 18.239], [-4.351, -3.633, 18.186], [-0.43, -1.298, 18.294], [-8.169, -10.64, 18.34], [-5.568, -5.965, 19.177], [-1.771, -3.631, 19.158], [-5.579, -1.345, 19.355], [-5.55, -10.572, 19.223], [-9.567, -8.31, 19.113], [-10.661, -10.593, 20.3], [-6.934, -8.277, 19.807], [-2.96, -5.954, 20.124], [-6.905, -3.742, 20.07], [-2.977, -1.295, 20.152]]}}, {"contact_face": "(100)", "contact_strains_percent": [5.3, 5.3], "area_angstrom2": 59.2, "formula": "In20Pd27Si61", "electron_barrier_eV": 0.62, "hole_barrier_eV": 0.5, "interface_energy_J_per_m2": 0.67, "depth_of_the_deepest_atom_whose_bonding_differs_from_the_bulks_angstrom": 4.1, "k_mesh": [4, 4, 1], "largest_force_eV_per_angstrom": 0.059, "relaxation_settled": true, "thickest_mixed_layer_angstrom": 0.4, "contact_atoms": 47, "contact_atoms_over_3.6_angstrom_from_the_semiconductors": 27, "structure_from_the_learned_potential": {"lattice_angstrom": [[7.693, 0.0, 0.0], [0.0, 7.693, 0.0], [2.702, -2.392, 34.594]], "species": ["Pd", "Pd", "Pd", "Pd", "Pd", "In", "In", "In", "In", "In", "Pd", "Pd", "Pd", "Pd", "Si", "Si", "Pd", "Pd", "Si", "Si", "Si", "Si", "Si", "Si", "Si", "Si", "Si", "Si", "Si", "Si", "Si", "Si", "Si", "Si", "Si", "Si", "Si", "Si", "Si", "Si", "Si", "Si", "Si", "Si", "Si", "Si", "Si", "Si", "Si", "Si", "Si", "Si", "Si", "Si", "Si", "Si", "Si", "Si", "Si", "Si", "Si", "Si", "Si", "Si", "Si", "Si", "Si", "Si", "Si", "Si", "Si", "Si", "Si", "Si", "Pd", "Si", "Si", "Si", "Pd", "Pd", "Pd", "Pd", "Pd", "In", "In", "In", "In", "In", "Pd", "Pd", "Pd", "Pd", "Pd", "In", "In", "In", "In", "In", "Pd", "Pd", "Pd", "Pd", "Pd", "In", "In", "In", "In", "In"], "cartesian_positions_angstrom": [[1.051, 1.608, -14.048], [2.796, 6.113, -14.051], [5.777, 0.006, -14.104], [4.27, 3.11, -13.868], [7.283, 4.603, -13.867], [3.679, 0.688, -12.422], [0.176, 7.022, -12.424], [1.928, 3.855, -12.336], [5.089, 5.407, -12.327], [6.457, 2.302, -12.33], [2.516, 6.264, -11.224], [1.337, 1.446, -11.222], [7.65, 5.078, -10.488], [3.898, 2.622, -10.484], [3.928, 4.931, -9.858], [7.618, 2.774, -9.855], [7.276, 7.724, -9.516], [4.28, -0.021, -9.518], [1.733, 5.776, -8.968], [2.122, 1.924, -8.966], [5.928, 5.694, -8.904], [5.619, 2.011, -8.901], [1.924, 7.695, -7.562], [1.925, 3.85, -7.558], [5.772, 7.697, -7.482], [5.774, 3.853, -7.411], [3.82, 3.86, -6.12], [3.831, -0.017, -6.13], [0.031, 3.833, -6.119], [0.02, 0.017, -6.128], [3.846, 5.77, -4.76], [3.846, 1.923, -4.76], [0.0, 5.77, -4.76], [0.0, 1.923, -4.76], [5.77, 1.923, -3.4], [5.77, 5.77, -3.4], [1.923, 1.923, -3.4], [1.923, 5.77, -3.4], [5.77, 3.846, -2.04], [5.77, 7.693, -2.04], [1.923, 3.846, -2.04], [1.923, 7.693, -2.04], [0.0, 0.0, -0.68], [0.0, 3.846, -0.68], [3.846, 0.0, -0.68], [3.846, 3.846, -0.68], [0.0, 1.923, 0.68], [0.0, 5.77, 0.68], [3.846, 1.923, 0.68], [3.846, 5.77, 0.68], [1.923, 5.77, 2.04], [1.923, 1.923, 2.04], [5.77, 5.77, 2.04], [5.77, 1.923, 2.04], [1.923, 7.693, 3.4], [1.923, 3.846, 3.4], [5.77, 7.693, 3.4], [5.77, 3.846, 3.4], [3.846, 3.846, 4.76], [3.846, 0.0, 4.76], [0.0, 3.846, 4.76], [0.0, 0.0, 4.76], [3.87, 5.753, 6.138], [3.82, 1.939, 6.086], [7.699, 5.775, 6.182], [7.668, 1.916, 6.103], [1.897, 1.872, 7.424], [5.732, 1.994, 7.444], [1.982, 5.714, 7.515], [5.755, 5.834, 7.58], [2.283, 7.676, 8.77], [1.849, 3.738, 8.845], [5.403, 0.213, 8.882], [5.611, 3.835, 8.945], [6.417, 6.131, 10.007], [7.61, 3.544, 10.209], [3.629, 3.066, 10.23], [0.733, 7.466, 10.489], [3.81, 0.687, 10.483], [6.606, 1.236, 10.905], [1.579, 2.128, 11.386], [5.456, 3.904, 11.521], [0.651, 5.279, 11.762], [6.008, 6.298, 12.811], [3.029, 4.499, 12.818], [4.627, 1.502, 12.982], [1.733, 7.58, 13.038], [7.532, 2.993, 13.216], [5.165, 3.848, 14.507], [2.332, 2.244, 14.535], [6.979, 0.547, 14.591], [3.947, 6.857, 14.603], [0.817, 5.394, 14.634], [1.581, 7.654, 16.102], [6.179, 6.014, 16.047], [3.044, 4.579, 16.062], [7.693, 2.975, 16.105], [4.648, 1.489, 16.04], [6.873, 0.664, 17.619], [3.906, 6.91, 17.601], [0.763, 5.293, 17.57], [5.387, 3.734, 17.571], [2.375, 2.27, 17.609], [1.516, 7.652, 19.107], [6.127, 6.081, 19.129], [3.131, 4.548, 19.121], [7.738, 2.958, 19.119], [4.625, 1.472, 19.162]]}, "structure_relaxed_in_r2scan": {"lattice_angstrom": [[7.693, 0.0, 0.0], [0.0, 7.693, 0.0], [2.729, -2.391, 34.625]], "species": ["Pd", "Pd", "Pd", "Pd", "Pd", "In", "In", "In", "In", "In", "Pd", "Pd", "Pd", "Pd", "Si", "Si", "Pd", "Pd", "Si", "Si", "Si", "Si", "Si", "Si", "Si", "Si", "Si", "Si", "Si", "Si", "Si", "Si", "Si", "Si", "Si", "Si", "Si", "Si", "Si", "Si", "Si", "Si", "Si", "Si", "Si", "Si", "Si", "Si", "Si", "Si", "Si", "Si", "Si", "Si", "Si", "Si", "Si", "Si", "Si", "Si", "Si", "Si", "Si", "Si", "Si", "Si", "Si", "Si", "Si", "Si", "Si", "Si", "Si", "Si", "Pd", "Si", "Si", "Si", "Pd", "Pd", "Pd", "Pd", "Pd", "In", "In", "In", "In", "In", "Pd", "Pd", "Pd", "Pd", "Pd", "In", "In", "In", "In", "In", "Pd", "Pd", "Pd", "Pd", "Pd", "In", "In", "In", "In", "In"], "cartesian_positions_angstrom": [[1.093, 1.588, -14.054], [2.757, 6.114, -14.073], [5.778, -0.001, -14.11], [4.259, 3.079, -13.85], [7.277, 4.647, -13.86], [3.703, 0.648, -12.427], [0.15, 7.05, -12.422], [1.908, 3.848, -12.387], [5.093, 5.394, -12.317], [6.453, 2.297, -12.33], [2.493, 6.233, -11.217], [1.365, 1.451, -11.205], [7.618, 5.132, -10.473], [3.917, 2.572, -10.471], [3.901, 4.9, -9.844], [7.621, 2.794, -9.87], [7.159, 7.804, -9.621], [4.407, -0.115, -9.66], [1.707, 5.767, -8.963], [2.132, 1.937, -8.958], [5.919, 5.691, -8.871], [5.618, 1.994, -8.873], [1.924, 7.696, -7.574], [1.925, 3.852, -7.534], [5.765, 7.691, -7.479], [5.773, 3.842, -7.4], [3.821, 3.862, -6.114], [3.822, -0.016, -6.136], [0.029, 3.832, -6.112], [0.022, 0.017, -6.139], [3.846, 5.77, -4.76], [3.846, 1.923, -4.76], [0.0, 5.77, -4.76], [0.0, 1.923, -4.76], [5.77, 1.923, -3.4], [5.77, 5.77, -3.4], [1.923, 1.923, -3.4], [1.923, 5.77, -3.4], [5.77, 3.846, -2.04], [5.77, 7.693, -2.04], [1.923, 3.846, -2.04], [1.923, 7.693, -2.04], [0.0, 0.0, -0.68], [0.0, 3.846, -0.68], [3.846, 0.0, -0.68], [3.846, 3.846, -0.68], [0.0, 1.923, 0.68], [0.0, 5.77, 0.68], [3.846, 1.923, 0.68], [3.846, 5.77, 0.68], [1.923, 5.77, 2.04], [1.923, 1.923, 2.04], [5.77, 5.77, 2.04], [5.77, 1.923, 2.04], [1.923, 7.693, 3.4], [1.923, 3.846, 3.4], [5.77, 7.693, 3.4], [5.77, 3.846, 3.4], [3.846, 3.846, 4.76], [3.846, 0.0, 4.76], [0.0, 3.846, 4.76], [0.0, 0.0, 4.76], [3.875, 5.757, 6.14], [3.817, 1.935, 6.089], [7.69, 5.781, 6.182], [7.65, 1.92, 6.098], [1.88, 1.884, 7.41], [5.725, 2.009, 7.459], [1.975, 5.742, 7.505], [5.76, 5.873, 7.598], [2.219, 7.7, 8.769], [1.837, 3.758, 8.823], [5.442, 0.231, 8.909], [5.602, 3.865, 8.942], [6.399, 6.156, 10.101], [7.608, 3.509, 10.194], [3.597, 3.084, 10.231], [0.726, 7.496, 10.534], [3.793, 0.68, 10.467], [6.602, 1.251, 10.938], [1.585, 2.149, 11.438], [5.444, 3.839, 11.497], [0.735, 5.236, 11.716], [6.066, 6.196, 12.895], [3.069, 4.473, 12.86], [4.588, 1.448, 12.992], [1.726, 7.549, 13.047], [7.51, 2.981, 13.229], [5.192, 3.802, 14.518], [2.279, 2.221, 14.579], [7.05, 0.517, 14.565], [3.94, 6.836, 14.582], [0.833, 5.323, 14.645], [1.614, 7.619, 16.114], [6.193, 6.018, 16.059], [3.061, 4.549, 16.08], [7.711, 2.98, 16.138], [4.663, 1.468, 16.055], [6.951, 0.655, 17.628], [3.918, 6.881, 17.605], [0.783, 5.337, 17.609], [5.397, 3.743, 17.562], [2.367, 2.245, 17.657], [1.569, 7.658, 19.164], [6.16, 6.083, 19.15], [3.15, 4.541, 19.137], [7.732, 2.957, 19.158], [4.656, 1.462, 19.165]]}}, {"contact_face": "(110)", "contact_strains_percent": [2.0, -3.9], "area_angstrom2": 88.8, "formula": "In32Pd36Si108", "electron_barrier_eV": 0.64, "hole_barrier_eV": 0.48, "interface_energy_J_per_m2": 0.69, "k_mesh": [6, 2, 1], "largest_force_eV_per_angstrom": 0.072, "relaxation_settled": true, "thickest_mixed_layer_angstrom": 0.0, "contact_atoms": 68, "contact_atoms_over_3.6_angstrom_from_the_semiconductors": 44, "structure_from_the_learned_potential": {"lattice_angstrom": [[3.846, 3.846, 0.0], [-11.539, 11.539, 0.0], [-1.853, 1.662, 38.089]], "species": ["In", "In", "In", "In", "Pd", "In", "Pd", "Pd", "Pd", "Pd", "In", "Pd", "Pd", "In", "Pd", "Pd", "In", "In", "In", "Pd", "Pd", "Pd", "Si", "Si", "Si", "Si", "Si", "Si", "Si", "Si", "Si", "Si", "Si", "Si", "Si", "Si", "Si", "Si", "Si", "Si", "Si", "Si", "Si", "Si", "Si", "Si", "Si", "Si", "Si", "Si", "Si", "Si", "Si", "Si", "Si", "Si", "Si", "Si", "Si", "Si", "Si", "Si", "Si", "Si", "Si", "Si", "Si", "Si", "Si", "Si", "Si", "Si", "Si", "Si", "Si", "Si", "Si", "Si", "Si", "Si", "Si", "Si", "Si", "Si", "Si", "Si", "Si", "Si", "Si", "Si", "Si", "Si", "Si", "Si", "Si", "Si", "Si", "Si", "Si", "Si", "Si", "Si", "Si", "Si", "Si", "Si", "Si", "Si", "Si", "Si", "Si", "Si", "Si", "Si", "Si", "Si", "Si", "Si", "Si", "Si", "Si", "Si", "Si", "Si", "Si", "Si", "Si", "Si", "Si", "Si", "Pd", "Pd", "Pd", "Pd", "Pd", "Pd", "Pd", "In", "In", "In", "In", "Pd", "Pd", "Pd", "In", "In", "In", "In", "In", "In", "Pd", "Pd", "Pd", "Pd", "Pd", "Pd", "Pd", "Pd", "In", "In", "In", "In", "In", "In", "Pd", "Pd", "Pd", "Pd", "Pd", "Pd", "In", "In", "In", "In", "In", "In"], "cartesian_positions_angstrom": [[0.408, 6.284, -17.015], [-0.316, 1.73, -17.008], [-8.628, 12.436, -16.858], [-2.698, 7.286, -16.797], [-10.716, 10.698, -17.034], [-5.927, 7.478, -16.72], [-1.549, 4.416, -16.977], [-4.217, 9.651, -16.865], [1.673, 3.564, -16.904], [-7.234, 9.968, -16.774], [-5.505, 12.17, -16.5], [-2.056, 9.306, -14.936], [-10.325, 12.682, -14.752], [-3.254, 4.748, -14.776], [-1.166, 6.479, -14.71], [-1.943, 1.981, -14.707], [0.014, 3.873, -14.656], [-8.297, 14.517, -14.579], [-5.678, 9.685, -14.449], [-7.633, 7.78, -14.236], [-3.995, 7.459, -14.252], [-7.599, 11.74, -14.261], [-5.722, 12.53, -13.024], [-9.639, 11.125, -12.961], [-5.808, 6.728, -12.853], [-1.932, 8.039, -12.878], [-1.917, 3.168, -12.607], [1.942, 4.582, -12.596], [-3.872, 11.565, -11.727], [-7.627, 11.619, -11.712], [-3.909, 7.618, -11.636], [-0.043, 7.658, -11.499], [-11.46, 11.592, -11.503], [0.014, 3.856, -11.433], [-7.582, 9.653, -10.35], [-3.966, 9.615, -10.341], [-7.72, 13.467, -10.236], [-3.813, 5.761, -10.191], [0.117, 1.933, -10.103], [-0.09, 5.776, -10.102], [-9.559, 9.622, -8.962], [-1.988, 9.621, -8.948], [-1.911, 1.926, -8.841], [-5.776, 9.624, -8.86], [-9.54, 13.457, -8.754], [-1.974, 5.78, -8.743], [-5.75, 11.565, -7.53], [-5.793, 7.681, -7.526], [-9.578, 11.493, -7.489], [-1.96, 7.746, -7.482], [1.949, 3.862, -7.451], [-1.934, 3.833, -7.446], [-7.695, 7.694, -6.135], [-7.662, 11.537, -6.132], [-3.872, 3.85, -6.117], [-3.878, 7.696, -6.13], [-11.506, 11.538, -6.117], [0.006, 3.846, -6.112], [-7.693, 9.616, -4.76], [-7.693, 13.462, -4.76], [-3.846, 5.77, -4.76], [-3.846, 9.616, -4.76], [0.0, 1.923, -4.76], [0.0, 5.77, -4.76], [-5.77, 5.77, -3.4], [-5.77, 9.616, -3.4], [-1.923, 1.923, -3.4], [-1.923, 5.77, -3.4], [-9.616, 9.616, -3.4], [-9.616, 13.462, -3.4], [-5.77, 7.693, -2.04], [-5.77, 11.539, -2.04], [-1.923, 3.846, -2.04], [-1.923, 7.693, -2.04], [-9.616, 11.539, -2.04], [1.923, 3.846, -2.04], [-3.846, 3.846, -0.68], [-3.846, 7.693, -0.68], [-11.539, 11.539, -0.68], [0.0, 3.846, -0.68], [-7.693, 7.693, -0.68], [-7.693, 11.539, -0.68], [-3.846, 5.77, 0.68], [-3.846, 9.616, 0.68], [0.0, 1.923, 0.68], [0.0, 5.77, 0.68], [-7.693, 9.616, 0.68], [-7.693, 13.462, 0.68], [-1.923, 1.923, 2.04], [-1.923, 5.77, 2.04], [-9.616, 9.616, 2.04], [-9.616, 13.462, 2.04], [-5.77, 5.77, 2.04], [-5.77, 9.616, 2.04], [-1.923, 3.846, 3.4], [-1.923, 7.693, 3.4], [-9.616, 11.539, 3.4], [1.923, 3.846, 3.4], [-5.77, 7.693, 3.4], [-5.77, 11.539, 3.4], [-11.539, 11.539, 4.76], [0.0, 3.846, 4.76], [-7.693, 7.693, 4.76], [-7.693, 11.539, 4.76], [-3.846, 3.846, 4.76], [-3.846, 7.693, 4.76], [0.02, 1.919, 6.092], [0.029, 5.771, 6.115], [-7.682, 9.615, 6.115], [-7.677, 13.465, 6.179], [-3.862, 5.769, 6.097], [-3.918, 9.615, 6.154], [-1.92, 5.77, 7.421], [-1.954, 9.593, 7.431], [-1.869, 1.925, 7.461], [-9.538, 9.654, 7.531], [1.885, 1.925, 7.516], [-5.851, 9.605, 7.591], [-1.848, 3.866, 8.776], [-1.922, 7.676, 8.772], [1.944, 3.875, 8.842], [-5.836, 7.588, 8.88], [-5.817, 11.595, 8.924], [-9.593, 11.562, 8.943], [-3.796, 3.843, 10.085], [0.045, 4.201, 10.168], [-3.842, 7.54, 10.172], [-7.69, 12.404, 10.17], [-3.952, 10.959, 10.213], [-7.697, 14.906, 10.174], [-9.313, 11.342, 11.597], [-5.739, 11.79, 11.61], [-5.845, 7.068, 11.53], [-3.353, 5.705, 11.681], [-0.237, 5.942, 11.75], [-4.27, 9.276, 11.823], [2.783, 4.752, 11.982], [1.179, 2.452, 12.059], [-1.826, 8.166, 12.156], [-1.8, 3.534, 12.222], [-7.198, 9.434, 12.099], [-7.711, 13.668, 12.258], [-9.246, 9.533, 14.155], [0.027, 7.721, 14.286], [-11.006, 11.67, 14.167], [-4.548, 10.788, 14.121], [-5.079, 6.705, 14.13], [-7.696, 11.78, 14.135], [1.141, 4.936, 14.206], [-1.939, 5.841, 14.253], [-0.441, 2.666, 14.391], [-3.099, 8.501, 14.512], [3.11, 4.695, 16.62], [-9.177, 11.729, 16.489], [-0.284, 5.469, 16.517], [-2.808, 10.586, 16.529], [-3.512, 6.168, 16.544], [-5.977, 11.282, 16.5], [1.192, 2.776, 16.508], [-7.257, 13.69, 16.662], [-2.108, 3.464, 16.478], [-4.807, 8.707, 16.623], [-1.506, 8.042, 16.633], [-7.829, 9.297, 16.498], [-8.933, 14.15, 18.91], [-5.58, 13.437, 18.992], [-0.501, 3.108, 18.801], [-3.221, 8.342, 18.928], [0.179, 7.706, 18.768], [-6.256, 9.029, 19.008], [-10.726, 12.07, 18.944], [-7.584, 11.573, 18.944], [1.339, 5.091, 18.779], [-5.126, 6.425, 18.966], [-1.797, 5.766, 18.832], [-4.352, 10.969, 18.889]]}, "structure_relaxed_in_r2scan": {"lattice_angstrom": [[3.846, 3.846, 0.0], [-11.539, 11.539, 0.0], [-1.837, 1.706, 38.079]], "species": ["In", "In", "In", "In", "Pd", "In", "Pd", "Pd", "Pd", "Pd", "In", "Pd", "Pd", "In", "Pd", "Pd", "In", "In", "In", "Pd", "Pd", "Pd", "Si", "Si", "Si", "Si", "Si", "Si", "Si", "Si", "Si", "Si", "Si", "Si", "Si", "Si", "Si", "Si", "Si", "Si", "Si", "Si", "Si", "Si", "Si", "Si", "Si", "Si", "Si", "Si", "Si", "Si", "Si", "Si", "Si", "Si", "Si", "Si", "Si", "Si", "Si", "Si", "Si", "Si", "Si", "Si", "Si", "Si", "Si", "Si", "Si", "Si", "Si", "Si", "Si", "Si", "Si", "Si", "Si", "Si", "Si", "Si", "Si", "Si", "Si", "Si", "Si", "Si", "Si", "Si", "Si", "Si", "Si", "Si", "Si", "Si", "Si", "Si", "Si", "Si", "Si", "Si", "Si", "Si", "Si", "Si", "Si", "Si", "Si", "Si", "Si", "Si", "Si", "Si", "Si", "Si", "Si", "Si", "Si", "Si", "Si", "Si", "Si", "Si", "Si", "Si", "Si", "Si", "Si", "Si", "Pd", "Pd", "Pd", "Pd", "Pd", "Pd", "Pd", "In", "In", "In", "In", "Pd", "Pd", "Pd", "In", "In", "In", "In", "In", "In", "Pd", "Pd", "Pd", "Pd", "Pd", "Pd", "Pd", "Pd", "In", "In", "In", "In", "In", "In", "Pd", "Pd", "Pd", "Pd", "Pd", "Pd", "In", "In", "In", "In", "In", "In"], "cartesian_positions_angstrom": [[0.398, 6.265, -16.97], [-0.35, 1.712, -16.987], [-8.608, 12.42, -16.86], [-2.744, 7.249, -16.81], [-10.703, 10.686, -17.076], [-5.969, 7.492, -16.73], [-1.541, 4.391, -17.015], [-4.234, 9.638, -16.877], [1.691, 3.482, -16.924], [-7.237, 9.993, -16.812], [-5.503, 12.185, -16.401], [-2.038, 9.321, -14.949], [-10.301, 12.694, -14.767], [-3.239, 4.707, -14.775], [-1.194, 6.484, -14.723], [-1.927, 1.976, -14.658], [0.023, 3.875, -14.678], [-8.271, 14.54, -14.584], [-5.671, 9.665, -14.446], [-7.632, 7.776, -14.226], [-3.943, 7.419, -14.238], [-7.603, 11.761, -14.256], [-5.73, 12.532, -12.983], [-9.662, 11.112, -12.956], [-5.792, 6.73, -12.844], [-1.914, 8.062, -12.866], [-1.898, 3.178, -12.559], [1.916, 4.59, -12.551], [-3.865, 11.565, -11.722], [-7.637, 11.619, -11.709], [-3.898, 7.61, -11.634], [-0.04, 7.67, -11.489], [-11.472, 11.582, -11.494], [0.011, 3.862, -11.392], [-7.592, 9.654, -10.347], [-3.954, 9.612, -10.342], [-7.73, 13.461, -10.223], [-3.808, 5.764, -10.176], [0.116, 1.927, -10.089], [-0.096, 5.787, -10.084], [-9.562, 9.622, -8.965], [-1.986, 9.62, -8.95], [-1.913, 1.928, -8.842], [-5.774, 9.625, -8.868], [-9.545, 13.451, -8.738], [-1.974, 5.783, -8.723], [-5.748, 11.566, -7.534], [-5.792, 7.68, -7.532], [-9.581, 11.486, -7.483], [-1.96, 7.751, -7.475], [1.947, 3.866, -7.449], [-1.932, 3.828, -7.44], [-7.694, 7.695, -6.138], [-7.661, 11.535, -6.133], [-3.872, 3.851, -6.115], [-3.88, 7.698, -6.129], [-11.509, 11.538, -6.115], [0.007, 3.846, -6.108], [-7.693, 9.616, -4.76], [-7.693, 13.462, -4.76], [-3.846, 5.77, -4.76], [-3.846, 9.616, -4.76], [0.0, 1.923, -4.76], [0.0, 5.77, -4.76], [-5.77, 5.77, -3.4], [-5.77, 9.616, -3.4], [-1.923, 1.923, -3.4], [-1.923, 5.77, -3.4], [-9.616, 9.616, -3.4], [-9.616, 13.462, -3.4], [-5.77, 7.693, -2.04], [-5.77, 11.539, -2.04], [-1.923, 3.846, -2.04], [-1.923, 7.693, -2.04], [-9.616, 11.539, -2.04], [1.923, 3.846, -2.04], [-3.846, 3.846, -0.68], [-3.846, 7.693, -0.68], [-11.539, 11.539, -0.68], [0.0, 3.846, -0.68], [-7.693, 7.693, -0.68], [-7.693, 11.539, -0.68], [-3.846, 5.77, 0.68], [-3.846, 9.616, 0.68], [0.0, 1.923, 0.68], [0.0, 5.77, 0.68], [-7.693, 9.616, 0.68], [-7.693, 13.462, 0.68], [-1.923, 1.923, 2.04], [-1.923, 5.77, 2.04], [-9.616, 9.616, 2.04], [-9.616, 13.462, 2.04], [-5.77, 5.77, 2.04], [-5.77, 9.616, 2.04], [-1.923, 3.846, 3.4], [-1.923, 7.693, 3.4], [-9.616, 11.539, 3.4], [1.923, 3.846, 3.4], [-5.77, 7.693, 3.4], [-5.77, 11.539, 3.4], [-11.539, 11.539, 4.76], [0.0, 3.846, 4.76], [-7.693, 7.693, 4.76], [-7.693, 11.539, 4.76], [-3.846, 3.846, 4.76], [-3.846, 7.693, 4.76], [0.018, 1.918, 6.084], [0.024, 5.77, 6.11], [-7.686, 9.614, 6.125], [-7.68, 13.464, 6.179], [-3.859, 5.77, 6.093], [-3.917, 9.614, 6.155], [-1.923, 5.769, 7.419], [-1.95, 9.588, 7.427], [-1.874, 1.923, 7.446], [-9.552, 9.647, 7.532], [1.879, 1.917, 7.502], [-5.846, 9.604, 7.598], [-1.865, 3.862, 8.763], [-1.917, 7.675, 8.772], [1.94, 3.866, 8.825], [-5.813, 7.583, 8.872], [-5.814, 11.591, 8.934], [-9.585, 11.558, 8.934], [-3.797, 3.847, 10.075], [0.027, 4.231, 10.124], [-3.831, 7.545, 10.158], [-7.71, 12.428, 10.148], [-3.946, 10.927, 10.192], [-7.708, 14.915, 10.159], [-9.348, 11.408, 11.608], [-5.787, 11.719, 11.581], [-5.865, 7.104, 11.552], [-3.366, 5.708, 11.671], [-0.209, 5.94, 11.75], [-4.251, 9.268, 11.834], [2.86, 4.777, 12.014], [1.188, 2.528, 12.077], [-1.823, 8.163, 12.156], [-1.772, 3.545, 12.197], [-7.284, 9.422, 12.091], [-7.708, 13.678, 12.258], [-9.264, 9.532, 14.155], [0.046, 7.723, 14.262], [-10.971, 11.711, 14.178], [-4.573, 10.779, 14.115], [-5.086, 6.716, 14.138], [-7.698, 11.775, 14.128], [1.164, 4.922, 14.17], [-1.921, 5.845, 14.217], [-0.471, 2.693, 14.437], [-3.089, 8.515, 14.531], [3.091, 4.686, 16.649], [-9.161, 11.758, 16.519], [-0.214, 5.397, 16.463], [-2.79, 10.59, 16.586], [-3.541, 6.205, 16.51], [-5.992, 11.249, 16.528], [1.18, 2.765, 16.519], [-7.236, 13.699, 16.621], [-2.141, 3.495, 16.499], [-4.793, 8.72, 16.626], [-1.478, 8.007, 16.613], [-7.821, 9.273, 16.43], [-8.942, 14.118, 18.872], [-5.489, 13.426, 18.862], [-0.52, 3.101, 18.827], [-3.168, 8.349, 18.928], [0.124, 7.756, 18.804], [-6.306, 9.044, 18.951], [-10.719, 12.024, 18.95], [-7.556, 11.626, 18.94], [1.327, 5.102, 18.764], [-5.106, 6.447, 18.951], [-1.772, 5.754, 18.804], [-4.34, 10.944, 18.905]]}}, {"contact_face": "(100)", "contact_strains_percent": [-6.9, -6.9], "area_angstrom2": 74.0, "formula": "In32Pd43Si93", "electron_barrier_eV": 0.66, "hole_barrier_eV": 0.46, "interface_energy_J_per_m2": 0.57, "k_mesh": [4, 4, 1], "largest_force_eV_per_angstrom": 0.053, "relaxation_settled": true, "thickest_mixed_layer_angstrom": 1.0, "contact_atoms": 75, "contact_atoms_over_3.6_angstrom_from_the_semiconductors": 48, "structure_from_the_learned_potential": {"lattice_angstrom": [[3.846, 7.693, 0.0], [-7.693, 3.846, 0.0], [-1.19, 2.99, 41.806]], "species": ["In", "In", "In", "In", "In", "In", "In", "In", "Pd", "Pd", "Pd", "Pd", "Pd", "Pd", "Si", "Pd", "Si", "Si", "Si", "Pd", "Pd", "Pd", "Si", "Si", "Si", "Si", "Si", "Si", "Si", "Si", "Si", "Si", "Si", "Si", "Si", "Si", "Si", "Si", "Si", "Si", "Si", "Si", "Si", "Si", "Si", "Si", "Si", "Si", "Si", "Si", "Si", "Si", "Si", "Si", "Si", "Si", "Si", "Si", "Si", "Si", "Si", "Si", "Si", "Si", "Si", "Si", "Si", "Si", "Si", "Si", "Si", "Si", "Si", "Si", "Si", "Si", "Si", "Si", "Si", "Si", "Si", "Si", "Si", "Si", "Si", "Si", "Si", "Si", "Si", "Si", "Si", "Si", "Si", "Si", "Si", "Si", "Si", "Si", "Si", "Si", "Si", "Si", "Si", "Si", "Si", "Si", "Si", "Pd", "Pd", "Si", "Si", "Si", "Si", "Pd", "Pd", "Pd", "Pd", "Pd", "Pd", "Pd", "In", "In", "In", "In", "In", "In", "In", "In", "Pd", "Pd", "Pd", "Pd", "Pd", "Pd", "Pd", "Pd", "In", "In", "In", "In", "In", "In", "In", "In", "Pd", "Pd", "Pd", "Pd", "Pd", "Pd", "Pd", "Pd", "In", "In", "In", "In", "In", "In", "In", "In", "Pd", "Pd", "Pd", "Pd", "Pd", "Pd", "Pd", "Pd"], "cartesian_positions_angstrom": [[-4.822, 7.458, -14.931], [-3.885, 4.431, -14.921], [-6.695, 3.471, -14.878], [0.05, 2.587, -14.737], [-0.924, 5.424, -14.648], [-1.779, 8.375, -14.649], [-2.847, 1.708, -14.521], [1.849, 6.372, -14.503], [-3.067, 6.387, -13.32], [-0.797, 0.568, -13.074], [-5.692, 5.357, -12.922], [-3.693, 9.325, -12.913], [0.142, 7.639, -12.555], [-4.836, 2.611, -12.368], [0.436, 3.296, -11.951], [-1.087, 5.077, -11.899], [-3.432, 4.424, -11.802], [-4.654, 7.333, -11.747], [-6.872, 3.645, -11.513], [1.666, 5.418, -11.429], [-2.103, 2.439, -11.431], [-2.335, 7.69, -10.934], [-0.096, 9.009, -10.331], [0.07, 1.687, -10.272], [-3.801, 9.534, -10.249], [-0.063, 6.553, -10.205], [-3.893, 5.841, -10.027], [-1.95, 1.891, -8.974], [1.905, 5.819, -8.921], [-1.875, 9.512, -8.841], [-1.869, 5.868, -8.82], [-5.832, 5.759, -8.748], [-1.909, 3.829, -7.579], [1.953, 7.716, -7.523], [1.875, 3.9, -7.503], [-5.757, 3.801, -7.482], [-1.923, 7.699, -7.366], [0.043, 7.696, -6.106], [-3.818, 3.839, -6.15], [-3.892, 7.703, -6.109], [-7.681, 3.838, -6.127], [-0.031, 3.85, -6.135], [0.0, 9.616, -4.76], [-3.846, 5.77, -4.76], [-3.846, 9.616, -4.76], [0.0, 1.923, -4.76], [0.0, 5.77, -4.76], [1.923, 5.77, -3.4], [-1.923, 1.923, -3.4], [-1.923, 5.77, -3.4], [-1.923, 9.616, -3.4], [-5.77, 5.77, -3.4], [1.923, 7.693, -2.04], [-1.923, 3.846, -2.04], [-1.923, 7.693, -2.04], [-5.77, 3.846, -2.04], [-5.77, 7.693, -2.04], [-3.846, 7.693, -0.68], [-7.693, 3.846, -0.68], [0.0, 3.846, -0.68], [0.0, 7.693, -0.68], [-3.846, 3.846, -0.68], [-3.846, 9.616, 0.68], [0.0, 1.923, 0.68], [0.0, 5.77, 0.68], [0.0, 9.616, 0.68], [-3.846, 5.77, 0.68], [-1.923, 5.77, 2.04], [-1.923, 9.616, 2.04], [-5.77, 5.77, 2.04], [1.923, 5.77, 2.04], [-1.923, 1.923, 2.04], [-1.923, 7.693, 3.4], [-5.77, 3.846, 3.4], [-5.77, 7.693, 3.4], [1.923, 7.693, 3.4], [-1.923, 3.846, 3.4], [0.0, 3.846, 4.76], [0.0, 7.693, 4.76], [-3.846, 3.846, 4.76], [-3.846, 7.693, 4.76], [-3.846, 11.539, 4.76], [-0.007, 5.778, 6.136], [-0.008, 9.61, 6.136], [-3.83, 5.753, 6.116], [-3.852, 9.629, 6.108], [-0.006, 1.922, 6.119], [-5.759, 5.724, 7.449], [1.934, 5.822, 7.477], [-1.952, 9.606, 7.485], [-1.922, 1.945, 7.5], [-1.93, 5.725, 7.52], [-5.772, 7.684, 8.717], [-2.02, 7.675, 8.834], [-5.741, 3.825, 8.871], [1.973, 7.743, 8.889], [-1.935, 3.815, 8.951], [-0.061, 7.76, 10.088], [0.105, 3.792, 10.163], [-3.981, 7.628, 10.202], [-7.609, 3.901, 10.287], [-3.888, 3.883, 10.325], [0.07, 5.804, 11.316], [-3.912, 9.546, 11.548], [-0.248, 9.515, 11.654], [0.731, 2.06, 11.653], [-4.481, 5.884, 11.732], [-3.372, 3.98, 12.712], [-0.203, 0.155, 12.797], [-2.137, 8.601, 12.813], [1.706, 6.305, 12.882], [-1.286, 5.158, 13.081], [1.397, 8.809, 13.172], [-0.871, 2.797, 13.392], [-3.077, 6.59, 13.763], [-5.822, 5.674, 13.906], [-4.103, 9.274, 14.153], [-0.356, 7.401, 14.21], [-5.179, 2.586, 14.302], [0.792, 4.725, 14.425], [-7.028, 3.75, 15.781], [-4.004, 4.61, 15.773], [-3.034, 1.749, 15.888], [-4.972, 7.42, 15.997], [-0.185, 2.694, 16.025], [-1.22, 5.573, 16.125], [-2.185, 8.446, 16.112], [1.749, 6.544, 16.123], [-5.959, 5.522, 17.807], [-5.017, 2.737, 17.725], [-2.182, 3.633, 17.795], [-1.141, 0.781, 17.767], [-4.039, 9.418, 17.921], [-3.142, 6.502, 17.886], [-0.2, 7.538, 17.848], [0.78, 4.581, 17.856], [-5.034, 7.475, 19.699], [-4.072, 4.585, 19.681], [-1.162, 5.559, 19.678], [-0.208, 2.672, 19.668], [-6.929, 3.653, 19.667], [-2.112, 8.463, 19.682], [-3.095, 1.729, 19.662], [1.71, 6.54, 19.698], [-5.973, 5.554, 21.556], [-5.007, 2.675, 21.547], [-2.139, 3.638, 21.497], [-1.171, 0.762, 21.534], [-4.039, 9.41, 21.497], [-3.087, 6.523, 21.508], [-0.21, 7.502, 21.535], [0.748, 4.604, 21.555], [-4.989, 7.493, 23.381], [-4.03, 4.593, 23.381], [-1.193, 5.573, 23.378], [-0.224, 2.687, 23.355], [-6.931, 3.613, 23.369], [-2.135, 8.446, 23.4], [-3.104, 1.726, 23.394], [1.716, 6.525, 23.366], [-5.953, 5.481, 25.172], [-4.974, 2.694, 25.288], [-2.19, 3.62, 25.31], [-1.16, 0.777, 25.129], [-3.985, 9.442, 25.267], [-3.072, 6.486, 25.285], [-0.254, 7.559, 25.3], [0.712, 4.603, 25.138]]}, "structure_relaxed_in_r2scan": {"lattice_angstrom": [[3.846, 7.693, 0.0], [-7.693, 3.846, 0.0], [-1.186, 2.991, 41.81]], "species": ["In", "In", "In", "In", "In", "In", "In", "In", "Pd", "Pd", "Pd", "Pd", "Pd", "Pd", "Si", "Pd", "Si", "Si", "Si", "Pd", "Pd", "Pd", "Si", "Si", "Si", "Si", "Si", "Si", "Si", "Si", "Si", "Si", "Si", "Si", "Si", "Si", "Si", "Si", "Si", "Si", "Si", "Si", "Si", "Si", "Si", "Si", "Si", "Si", "Si", "Si", "Si", "Si", "Si", "Si", "Si", "Si", "Si", "Si", "Si", "Si", "Si", "Si", "Si", "Si", "Si", "Si", "Si", "Si", "Si", "Si", "Si", "Si", "Si", "Si", "Si", "Si", "Si", "Si", "Si", "Si", "Si", "Si", "Si", "Si", "Si", "Si", "Si", "Si", "Si", "Si", "Si", "Si", "Si", "Si", "Si", "Si", "Si", "Si", "Si", "Si", "Si", "Si", "Si", "Si", "Si", "Si", "Si", "Pd", "Pd", "Si", "Si", "Si", "Si", "Pd", "Pd", "Pd", "Pd", "Pd", "Pd", "Pd", "In", "In", "In", "In", "In", "In", "In", "In", "Pd", "Pd", "Pd", "Pd", "Pd", "Pd", "Pd", "Pd", "In", "In", "In", "In", "In", "In", "In", "In", "Pd", "Pd", "Pd", "Pd", "Pd", "Pd", "Pd", "Pd", "In", "In", "In", "In", "In", "In", "In", "In", "Pd", "Pd", "Pd", "Pd", "Pd", "Pd", "Pd", "Pd"], "cartesian_positions_angstrom": [[-4.813, 7.465, -14.964], [-3.9, 4.428, -14.935], [-6.718, 3.476, -14.891], [0.053, 2.605, -14.692], [-0.94, 5.437, -14.68], [-1.768, 8.378, -14.634], [-2.833, 1.695, -14.534], [1.831, 6.386, -14.5], [-3.083, 6.379, -13.352], [-0.786, 0.562, -13.05], [-5.707, 5.311, -12.908], [-3.701, 9.328, -12.937], [0.132, 7.66, -12.543], [-4.829, 2.604, -12.414], [0.484, 3.308, -11.929], [-1.069, 5.078, -11.95], [-3.426, 4.422, -11.8], [-4.669, 7.315, -11.772], [-6.868, 3.605, -11.502], [1.693, 5.445, -11.391], [-2.103, 2.438, -11.399], [-2.362, 7.684, -10.964], [-0.108, 9.003, -10.318], [0.067, 1.677, -10.27], [-3.804, 9.524, -10.21], [-0.088, 6.547, -10.196], [-3.89, 5.83, -10.016], [-1.962, 1.889, -8.962], [1.875, 5.815, -8.905], [-1.86, 9.521, -8.82], [-1.88, 5.872, -8.786], [-5.832, 5.762, -8.746], [-1.904, 3.826, -7.569], [1.952, 7.713, -7.521], [1.872, 3.9, -7.5], [-5.758, 3.807, -7.472], [-1.923, 7.706, -7.351], [0.044, 7.696, -6.103], [-3.813, 3.843, -6.149], [-3.895, 7.702, -6.105], [-7.687, 3.838, -6.126], [-0.028, 3.846, -6.13], [0.0, 9.616, -4.76], [-3.846, 5.77, -4.76], [-3.846, 9.616, -4.76], [0.0, 1.923, -4.76], [0.0, 5.77, -4.76], [1.923, 5.77, -3.4], [-1.923, 1.923, -3.4], [-1.923, 5.77, -3.4], [-1.923, 9.616, -3.4], [-5.77, 5.77, -3.4], [1.923, 7.693, -2.04], [-1.923, 3.846, -2.04], [-1.923, 7.693, -2.04], [-5.77, 3.846, -2.04], [-5.77, 7.693, -2.04], [-3.846, 7.693, -0.68], [-7.693, 3.846, -0.68], [0.0, 3.846, -0.68], [0.0, 7.693, -0.68], [-3.846, 3.846, -0.68], [-3.846, 9.616, 0.68], [0.0, 1.923, 0.68], [0.0, 5.77, 0.68], [0.0, 9.616, 0.68], [-3.846, 5.77, 0.68], [-1.923, 5.77, 2.04], [-1.923, 9.616, 2.04], [-5.77, 5.77, 2.04], [1.923, 5.77, 2.04], [-1.923, 1.923, 2.04], [-1.923, 7.693, 3.4], [-5.77, 3.846, 3.4], [-5.77, 7.693, 3.4], [1.923, 7.693, 3.4], [-1.923, 3.846, 3.4], [0.0, 3.846, 4.76], [0.0, 7.693, 4.76], [-3.846, 3.846, 4.76], [-3.846, 7.693, 4.76], [-3.846, 11.539, 4.76], [-0.012, 5.778, 6.136], [-0.01, 9.609, 6.132], [-3.832, 5.753, 6.115], [-3.851, 9.629, 6.105], [-0.007, 1.922, 6.12], [-5.758, 5.723, 7.449], [1.932, 5.821, 7.468], [-1.953, 9.61, 7.483], [-1.928, 1.941, 7.499], [-1.935, 5.73, 7.523], [-5.763, 7.686, 8.709], [-2.029, 7.683, 8.834], [-5.74, 3.824, 8.867], [1.97, 7.736, 8.88], [-1.938, 3.816, 8.942], [-0.064, 7.742, 10.075], [0.109, 3.781, 10.144], [-3.986, 7.632, 10.223], [-7.619, 3.927, 10.263], [-3.885, 3.898, 10.319], [0.072, 5.788, 11.308], [-3.893, 9.578, 11.532], [-0.245, 9.529, 11.61], [0.76, 2.044, 11.617], [-4.486, 5.868, 11.717], [-3.368, 3.972, 12.739], [-0.209, 0.15, 12.76], [-2.143, 8.606, 12.796], [1.671, 6.347, 12.916], [-1.292, 5.18, 13.095], [1.398, 8.86, 13.155], [-0.836, 2.816, 13.375], [-3.071, 6.611, 13.806], [-5.796, 5.657, 13.908], [-4.105, 9.288, 14.152], [-0.356, 7.428, 14.186], [-5.169, 2.55, 14.315], [0.797, 4.744, 14.467], [-7.018, 3.758, 15.769], [-4.014, 4.598, 15.8], [-3.029, 1.722, 15.896], [-4.968, 7.414, 15.987], [-0.188, 2.71, 16.016], [-1.212, 5.592, 16.125], [-2.18, 8.448, 16.122], [1.753, 6.541, 16.16], [-5.966, 5.524, 17.8], [-5.021, 2.74, 17.738], [-2.187, 3.633, 17.767], [-1.117, 0.795, 17.76], [-4.025, 9.416, 17.948], [-3.139, 6.498, 17.897], [-0.193, 7.544, 17.905], [0.784, 4.584, 17.885], [-5.039, 7.47, 19.699], [-4.074, 4.585, 19.669], [-1.16, 5.542, 19.676], [-0.205, 2.671, 19.674], [-6.924, 3.669, 19.673], [-2.112, 8.466, 19.694], [-3.077, 1.747, 19.66], [1.724, 6.545, 19.709], [-5.961, 5.551, 21.588], [-5.001, 2.684, 21.529], [-2.153, 3.633, 21.529], [-1.176, 0.776, 21.542], [-4.024, 9.413, 21.5], [-3.086, 6.514, 21.468], [-0.212, 7.514, 21.521], [0.739, 4.602, 21.552], [-4.979, 7.498, 23.389], [-4.029, 4.6, 23.39], [-1.201, 5.591, 23.374], [-0.216, 2.695, 23.346], [-6.922, 3.608, 23.368], [-2.132, 8.44, 23.4], [-3.121, 1.729, 23.406], [1.709, 6.526, 23.356], [-5.95, 5.473, 25.167], [-4.977, 2.697, 25.289], [-2.192, 3.625, 25.275], [-1.16, 0.789, 25.086], [-3.984, 9.443, 25.232], [-3.068, 6.47, 25.31], [-0.264, 7.568, 25.305], [0.691, 4.618, 25.119]]}}], "notes_on_the_results": {"notes": ["the search could add or remove atoms at the chemical potentials given, as if from a reservoir, and the interface energy includes what that gained; had the two crystals been their only source, with pure elements left over, the same cells would give 1.05 J/m², or less if those elements reacted in turn"]}, "run_times": ["structure search with the learned potential PET-MAD, 6 runs (108 to 177 atoms): 356 to 1,079 s each on 16 vCPUs (AMD EPYC, Intel Xeon).", "r²SCAN relaxation in our DFT code, 4 runs (108 to 176 atoms): 172 to 504 s each on 16 vCPUs (AMD EPYC, Intel Xeon).", "r²SCAN single point in our DFT code (170 atoms): 789 s on 16 vCPUs (AMD EPYC).", "r²SCAN single point in our DFT code, 3 runs (108 to 176 atoms): 126 to 362 s each on 16 vCPUs (AMD EPYC, Intel Xeon)."]}